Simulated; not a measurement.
{"formula": "La3GdO4Br4", "space_group": "P4mm", "property": "orbital make-up of the electronic states", "method": {"name": "r²SCAN, with Löwdin's projections of the states", "program": "our DFT code", "known_error": "In our tests on 61 crystals, our DFT code and VASP agreed within 0.05 eV on a centre and 1 point on a share nine times in ten, but another choice of orbitals often changes a share by 10 to 60% of itself, and typically moves a centre by 0.1 eV, or by 0.3 for an early metal's d and 0.7 for a metal's p."}, "notes": ["Our DFT code projects the states on free atoms' orbitals, made orthogonal by Löwdin's method, and our own script averages over energy, so counts and shares are approximate.", "A shell's centre is the mean energy of the middle 80% of its filled states, over all its element's atoms, and its marks are the means around their 10% and 90% points. Its count includes its share of the bonds, so a formally empty shell has one too.", "What a shell has below the lowest energy that is counted, as in the 2s bands of N, O and F, is left out, so its count can be short.", "r²SCAN puts Gd's filled 4f states about 3 eV too high, and its empty ones too low.", "Energies are from the valence-band top, and states are counted down to −12 eV. A shell may have gaps between its marks, so its centre is a mean and needn't be a level. Weight in a distant band can pull a mark far out, and the centre too.", "The shares of the highest filled and the lowest empty state are means over any states that are degenerate with them. Those within 0.3 eV can differ, since a flatter band nearby can outweigh that state.", "The rest of the states lies in shells that aren't named, such as most elements' outer s, or in no orbital, as between the atoms. Most metals' empty p shells aren't projected on, so their neighbours' counts and shares take in part of that weight.", "The d shells of La and Gd are wide enough to take in part of the neighbours' states, so their weight in the filled states can be too high.", "The f shell of La is empty in the free atom, so its count is mixed in from other states, and its weight in the filled states depends much on the projection.", "These states are calculated without spin–orbit coupling, which would split Br 4p and Gd 4f.", "The remaining notes are on the crystal's structure and ground state.", "The gap in r²SCAN is typically 20 to 30% too narrow, by our tests.", "r²SCAN can choose the wrong magnetic order, or give one to a crystal that really has none."], "values": {"filled_shells": {"La 5d": {"electrons_per_atom": 1.2, "centre_eV": -2.07, "lower_mark_eV": -2.9, "upper_mark_eV": -1.0}, "La 4f": {"electrons_per_atom": 0.2, "centre_eV": -1.17, "lower_mark_eV": -2.3, "upper_mark_eV": -0.4}, "Gd 5d": {"electrons_per_atom": 1.2, "centre_eV": -2.13, "lower_mark_eV": -3.0, "upper_mark_eV": -1.0}, "Gd 4f": {"electrons_per_atom": 7.1, "centre_eV": -3.0, "lower_mark_eV": -3.2, "upper_mark_eV": -2.5}, "O 2p": {"electrons_per_atom": 4.7, "centre_eV": -1.59, "lower_mark_eV": -2.7, "upper_mark_eV": -0.5}, "Br 4p": {"electrons_per_atom": 5.4, "centre_eV": -1.35, "lower_mark_eV": -2.6, "upper_mark_eV": -0.4}}, "shares_within_0.3_eV_of_the_valence_band_top_percent": {"Br 4p": 64, "O 2p": 31, "La 4f": 2, "La 5d": 1, "the rest": 2}, "shares_within_0.3_eV_of_the_conduction_band_bottom_percent": {"Gd 4f": 96, "Gd 5d": 1, "La 4f": 1, "La 5d": 1, "the rest": 1}, "shares_of_the_highest_filled_state_percent": {"Br 4p": 67, "O 2p": 29, "La 4f": 1, "the rest": 2}, "shares_of_the_lowest_empty_state_percent": {"Gd 4f": 95, "Gd 5d": 1, "La 5d": 1, "Br 4p": 1, "the rest": 1}}, "structure": {"cell": {"a": 4.063, "c": 15.961}, "sites": [["La", "1a", 0, 0, 0], ["La", "1a", 0, 0, 0.4912], ["La", "1b", 0.5, 0.5, 0.6459], ["Gd", "1b", 0.5, 0.5, 0.1456], ["O", "2c", 0.5, 0, 0.0772], ["O", "2c", 0.5, 0, 0.5691], ["Br", "1a", 0, 0, 0.2439], ["Br", "1a", 0, 0, 0.7467], ["Br", "1b", 0.5, 0.5, 0.3932], ["Br", "1b", 0.5, 0.5, 0.9015]], "relaxed_in": "r²SCAN", "starting_structure": "a calculated one from the Materials Project"}, "ground_state": {"method": "r²SCAN", "program": "our DFT code", "energy_above_hull_meV_per_atom": 13, "magnetic_order": "antiferromagnetic"}, "run_times": {"this_property": ["Our DFT code, r²SCAN single point with density of states (24 atoms, 75 k-points, 400-point k-mesh for the density of states, spin-polarised): 6.7 min on 16 vCPUs (Intel Xeon)."]}}